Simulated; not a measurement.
{"formula": "NaAsSe2", "space_group": "Pbca", "property": "the gap and the moments in a hybrid functional", "method": {"name": "a hybrid functional, starting from the crystal as relaxed in r²SCAN+rVV10", "program": "dft", "settings": {"hybrid": "B3LYP"}, "run_in": "B3LYP", "as_run": ["The DFT code calculated the crystal as relaxed in r²SCAN+rVV10, with no atom moved, in B3LYP, which has 20% exact exchange at every range, with parameters fitted to molecules."], "in_general": "Bands and any moments are made self-consistent in the hybrid from the ground state's magnetic order, with atoms held and without spin–orbit coupling. The less a crystal screens, the more exact exchange it needs. In our tests against 125 nonmagnetic solids' measured gaps, HSE06 was mostly nearer where PBE0 gave under 5 eV, which averaged 0.5 too wide. PBE0 was nearer above. Beyond 6.5 eV both fell short. The DFT code gives the levels and the moments, and our own scripts find the band edges among them."}, "notes": ["The DFT code calculated the crystal as relaxed in r²SCAN+rVV10, with no atom moved, in B3LYP, which has 20% exact exchange at every range, with parameters fitted to molecules."], "structure": {"cell": {"a": 5.81, "b": 24.042, "c": 11.817}, "sites": [["Na", "8c", 0.2171, 0.2509, 0.1239], ["Na", "8c", 0.2384, 0.4985, 0.6248], ["As", "8c", 0.2083, 0.6089, 0.8548], ["As", "8c", 0.242, 0.142, 0.3547], ["Se", "8c", 0.1643, 0.1253, 0.1518], ["Se", "8c", 0.2168, 0.238, 0.3737], ["Se", "8c", 0.2147, 0.1249, 0.6517], ["Se", "8c", 0.2384, 0.513, 0.8745]], "relaxed_in": "r²SCAN+rVV10", "starting_structure": "a measured one from the Crystallography Open Database"}, "values": {"band_gap_by_B3LYP_in_eV": 2.09}, "notes_on_the_results": {"notes": ["Band gap (B3LYP): 2.09 eV, direct, at Γ. r²SCAN+rVV10's own gap is 1.26 eV, and direct."]}, "run_times": {"this_calculation": ["B3LYP single point with band energies (64 atoms, 4 k-points, bands at 3 k-points): 3.4 min on 32 vCPUs (Intel Xeon)."]}}